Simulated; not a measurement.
{"formula": "Co6RhIr", "space_group": "P-6m2", "property": "plasma frequency and Fermi velocity", "method": {"name": "r²SCAN", "program": "The DFT code and BoltzTraP2 26.3.1", "known_error": "In our tests on 28 metals, its plasma frequencies missed the measured ones by 13% in the median and were mostly too high, most of all in the magnets Fe and FeSn, at 1.7 and 2.6 times the measured."}, "notes": ["BoltzTraP2 interpolated the bands from 444 irreducible k-points. The sums over the Fermi surface are at 300 K, without spin–orbit coupling. The plasma frequency is Drude's, unscreened. All electrons are taken to have one mean free path λ, which isn't calculated. Correlations that make electrons heavier are left out.", "These are the figures of the magnetic order that is given, and can change much with that order.", "The remaining notes are on the crystal's structure and ground state.", "r²SCAN puts the magnetic metals Cr, Fe and Co too low in energy beside many of their compounds, so one that has been made can seem unstable, most of all where that element is among its competing phases.", "The magnetic orders were compared without spin–orbit coupling, which is strong on Rh and Ir, and can change which is lowest.", "r²SCAN can give a metal moments that are too large, or that the real one lacks, and can choose the wrong order."], "structure": {"cell": {"a": 5.136, "c": 4.103}, "sites": [["Co", "3j", 0.5052, 0.4948, 0], ["Co", "3k", 0.8286, 0.1714, 0.5], ["Rh", "1a", 0, 0, 0], ["Ir", "1d", "1/3", "2/3", 0.5]], "relaxed_in": "r²SCAN", "starting_structure": "a calculated one from the Alexandria database"}, "values": {"plasma_frequency_eV": 5.16, "rms_fermi_velocity_1e5_m_per_s": 4.1, "resistivity_times_mean_free_path_1e-16_ohm_m2": 9.17, "lowest_plasma_frequency_eV": 5.06, "highest_plasma_frequency_eV": 5.36, "resistivity_times_mean_free_path_along_best_axis_1e-16_ohm_m2": 6.94, "resistivity_times_mean_free_path_along_worst_axis_1e-16_ohm_m2": 10.9, "spin_polarisation_of_current_percent": 28}, "ground_state": {"method": "r²SCAN", "program": "dft", "energy_above_hull_meV_per_atom": 14, "magnetic_order": "ferromagnetic"}, "notes_on_the_results": {"notes": ["The plasma frequency is 5.06 eV in the ab plane and 5.36 along c, with a root mean square of 5.16.", "The resistivity times λ is 10.9 × 10⁻¹⁶ Ω m² in the ab plane and 6.94 along c, with a harmonic mean of 9.17.", "The mean plasma frequency is 4.12 eV for the majority spin and 3.11 eV for the minority spin, which add in squares. In these sums the two spins have 0.13 and 0.58 states per eV and atom, with root-mean-square velocities of 7.71 and 2.73 × 10⁵ m/s. With one relaxation time, the current's spin polarisation is 28%, in favour of the majority spin."]}, "run_times": {"this_property": ["r²SCAN single point with band energies, 5 runs (8 atoms, 1,200 k-points, spin-polarised): from 19 s (bands at 72 k-points) to 44 s (bands at 320 k-points) on 16 vCPUs (AMD EPYC), summing to 2.5 min.", "BoltzTraP2, band interpolation and Boltzmann transport, 3 runs (8 atoms): from 20 s (18 bands, 72 irreducible k-points) to 26 s (20 bands, 444 irreducible k-points) on 4 vCPUs (AMD EPYC), summing to 68 s.", "Together these used 45 vCPU-minutes."]}}